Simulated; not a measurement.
{"material": "amorphous SiO₂/largely crystalline HfO₂ with an oxide layer of 75% Y and 25% Ta", "family": "dipole layers between amorphous silica and largely crystalline hafnia", "design": {"dopant": "Y", "codopant": "Ta", "share": 25}, "added_cations_1e14_per_cm2": {"Ta": 1.81, "Y": 5.44}, "method": "Learned potentials made this structure. NEP89 quenched the two films, and PET-MAD relaxed them, and then, with every mass set to 25 u, melted the middle of the stack at 5000 K, held it at 3200 K for 4.5 ps, cooled it to 1400 K in 9 ps and then to 100 K, and relaxed it. r²SCAN at 500 eV (PAW, Γ point, dipole correction) then relaxed it for up to 12 steps, towards 0.12 eV/Å. Atoms tagged 0 stayed where the potentials put them, and those tagged 2 moved as one body. The undoped stacks' and crystalline oxides' values were calculated beforehand in the DFT code, with the same PAW files. A threshold shift is the vacuum step of a blank, which is the same stack with a layer of HfO₂, less this stack's.", "check_against_measurements": "This method missed its check: for six elements, differences between mean shifts were 0.32 V off, where 0.25 was allowed and predicting no change gives 0.44. That supports a large change's direction, and not its size. The other quantities are unchecked. Measured with Y alone, in other stacks: −0.14 V for 0.1 nm of its oxide, and −0.22 V for 0.7 nm (Zheng et al., IEEE Transactions on Electron Devices, 2022).", "limits": "There is no silicon channel, gate metal or fixed charge, and the layer was put at the interface by hand. The potentials have no explicit long-range electrostatics. PET-MAD's energies favour large dipoles more than r²SCAN's do, so it probably exaggerates differences between layers. The slab's free faces can set its gap. The melt's height is fixed by an assumed volume for each oxide, which the added thickness mostly repeats.", "note": "This is one small glass. Its step scatters from glass to glass by 0.6 to 1.2 V, depending on the layer, so only the mean of many is a prediction. A state's shares are as the DFT code divides it among the atoms, and another division would give other shares.", "zero_of_the_shifts": "The blank only adds HfO₂ to HfO₂, which should shift nothing, yet its vacuum step lies 0.26 ± 0.05 V from that of the stack with no layer, for an unknown cause. So the zero of these shifts is unsure by about that much, and those from the blank were mostly more negative than the measured ones. This layer's mean shift is negative from the blank and positive from the stack with no layer, so the calculation doesn't show which way it moves a threshold.", "threshold_shift_of_all_cells_V": {"mean": -0.205, "standard_error": 0.072, "cells": 128, "mean_from_the_stack_with_no_layer": 0.06}, "r2SCAN": {"vacuum_step_hafnia_less_silica_eV": -1.423, "slab_gap_eV": 3.857, "highest_filled_state_shares": {"O": 0.96, "Si": 0.0, "Hf": 0.02, "Ta": 0.01, "Y": 0.02}, "lowest_empty_state_shares": {"O": 0.4, "Si": 0.0, "Hf": 0.59, "Ta": 0.01, "Y": 0.0}, "threshold_shift_V": 0.008, "largest_force_left_eV_per_angstrom": 0.238, "dopants": {"Ta": {"effective_coordination_number": 4.61, "oxygen_bond_angstrom": 1.926, "share_of_its_oxygens_on_Si": 0.1, "share_of_its_oxygens_on_Hf": 0.4}, "Y": {"effective_coordination_number": 5.62, "oxygen_bond_angstrom": 2.287, "share_of_its_oxygens_on_Si": 0.4, "share_of_its_oxygens_on_Hf": 0.63}}, "Si_O_Si_bridges": 42, "oxygens_on_one_Si": 12, "O_O_bonds": 0}, "structure_from_the_learned_potentials": {"cell_angstrom": [10.5, 10.5, 29.0], "elements": "O O O O O Si Si O Si Si Si O Si Si O O O Si O Si Si O O Si Si Si O O O O O Si O O O O O O O O Si O O O Si O O O O O O O O Si O O O Si Si O Si Si Si O Si O Si O O O O O Hf O O O Hf O Hf O O O O O O O Hf O O O Hf Hf O O O O Hf O O O O O O Hf Hf O Hf O Hf O O Hf O O Hf Hf O O Hf O Hf O Hf O Hf O Hf O O Hf O Hf O O Hf O O O O O O O Hf Hf O O O O O O O Ta Y Y O Ta O O Y Y Y O O O Y O", "tags": "1010110000001111001011010011000100110011101000010101110010110100101101102112222212121122122122212121111111122221112221122112111222121212212112111111111111111111111111", "positions_angstrom": [[0.068, 8.207, 11.338], [6.463, 9.793, 5.138], [8.795, 6.334, 11.82], [7.145, 3.904, 5.519], [2.501, 4.2, 12.775], [9.374, 0.787, 8.902], [5.062, 9.721, 5.976], [4.737, 3.018, 6.062], [2.286, 0.317, 6.056], [1.471, 7.931, 7.325], [6.609, 5.971, 8.411], [3.157, 4.156, 7.792], [2.402, 5.572, 11.82], [7.99, 5.199, 11.023], [1.195, 8.068, 8.917], [4.906, 3.657, 14.798], [5.326, 6.929, 8.037], [5.747, 4.28, 6.254], [3.757, 6.304, 12.298], [3.699, 2.698, 7.252], [0.73, 9.024, 10.133], [4.783, 3.44, 10.801], [3.79, 0.089, 5.42], [10.054, 0.311, 14.946], [8.681, 3.822, 6.087], [6.807, 9.943, 8.406], [10.085, 10.068, 9.674], [6.808, 8.467, 12.589], [4.597, 8.189, 5.867], [6.177, 4.528, 7.805], [0.676, 4.201, 8.431], [4.008, 2.314, 10.012], [8.748, 3.639, 7.707], [8.982, 10.395, 5.199], [0.973, 6.085, 12.461], [6.874, 5.854, 10.009], [1.889, 9.407, 6.768], [8.011, 6.479, 7.691], [9.815, 2.159, 9.627], [7.744, 0.718, 8.855], [2.146, 4.168, 9.092], [4.516, 2.015, 8.471], [0.925, 8.287, 16.89], [9.978, 0.842, 7.415], [9.97, 1.032, 5.8], [5.452, 10.163, 7.515], [8.366, 7.775, 5.376], [2.421, 2.762, 9.852], [2.732, 6.909, 7.073], [2.095, 9.716, 10.656], [0.962, 0.732, 5.192], [4.582, 9.172, 11.757], [4.025, 0.947, 10.868], [2.656, 10.115, 14.65], [9.45, 2.54, 5.44], [2.49, 1.681, 6.929], [9.772, 7.56, 13.841], [7.912, 9.303, 5.717], [6.21, 9.524, 11.482], [6.456, 9.286, 9.873], [9.066, 6.73, 6.431], [10.109, 7.07, 12.381], [4.341, 6.862, 6.727], [4.889, 5.607, 5.822], [3.309, 10.209, 11.576], [9.337, 5.275, 5.749], [9.744, 3.636, 8.965], [6.768, 0.379, 12.202], [0.046, 7.358, 6.761], [2.299, 5.351, 10.216], [9.168, 4.546, 10.134], [7.828, 9.237, 7.351], [9.58, 9.478, 22.322], [9.132, 3.416, 17.831], [3.844, 8.271, 17.778], [0.192, 0.728, 22.042], [6.911, 7.727, 23.413], [5.76, 2.478, 23.852], [4.32, 2.476, 22.332], [2.952, 9.469, 23.794], [4.162, 5.77, 20.176], [0.507, 5.978, 23.858], [0.52, 4.061, 19.487], [5.76, 5.981, 23.852], [5.298, 4.138, 17.499], [9.514, 2.248, 20.183], [6.912, 4.228, 23.418], [2.95, 5.972, 23.806], [4.015, 9.55, 20.18], [0.193, 4.226, 22.045], [9.577, 2.478, 22.325], [2.44, 4.394, 19.525], [2.914, 0.726, 21.847], [5.44, 4.226, 22.036], [2.951, 2.468, 23.811], [1.197, 5.933, 15.445], [9.578, 5.978, 22.321], [6.963, 0.965, 17.794], [0.508, 2.475, 23.862], [9.146, 7.899, 18.107], [6.871, 9.26, 19.241], [4.388, 6.334, 15.773], [9.479, 0.568, 18.222], [2.629, 7.147, 16.488], [8.014, 2.147, 16.581], [2.319, 2.84, 18.234], [0.187, 9.246, 18.526], [5.441, 7.724, 22.027], [4.323, 5.974, 22.331], [2.917, 7.714, 21.846], [8.199, 2.482, 23.79], [5.648, 4.219, 19.434], [6.133, 5.849, 13.918], [2.469, 5.999, 18.305], [1.66, 7.723, 23.431], [1.658, 4.223, 23.438], [8.168, 4.228, 21.833], [9.294, 9.423, 20.202], [8.769, 4.234, 19.696], [8.167, 0.732, 21.833], [6.908, 0.728, 23.415], [7.069, 2.91, 19.692], [7.979, 0.553, 19.568], [8.199, 9.478, 23.783], [3.268, 0.882, 19.587], [1.396, 0.517, 18.973], [8.038, 7.598, 19.687], [2.915, 4.216, 21.854], [0.509, 9.476, 23.859], [4.324, 9.474, 22.324], [7.403, 6.342, 16.309], [1.66, 0.724, 23.433], [9.422, 6.072, 20.253], [0.196, 7.728, 22.037], [0.266, 2.24, 18.465], [5.76, 9.478, 23.845], [8.2, 5.982, 23.785], [4.081, 2.794, 20.144], [8.17, 7.726, 21.83], [1.925, 3.162, 15.41], [4.315, 0.91, 17.994], [5.438, 0.728, 22.03], [7.495, 9.965, 13.998], [3.245, 7.688, 19.617], [7.08, 5.656, 19.42], [1.1, 10.418, 15.001], [9.054, 9.588, 15.46], [7.321, 4.118, 12.044], [1.43, 8.268, 19.641], [7.197, 1.256, 14.9], [7.511, 3.749, 15.47], [6.07, 5.179, 15.709], [5.511, 9.754, 17.263], [8.27, 2.7, 13.468], [9.849, 1.648, 15.885], [1.245, 4.408, 14.3], [6.11, 9.129, 15.177], [2.78, 10.47, 13.063], [5.015, 4.331, 12.713], [4.939, 7.681, 13.806], [9.492, 7.353, 15.932], [3.012, 8.518, 14.87], [3.675, 0.493, 15.509], [9.353, 0.647, 13.507], [3.817, 2.508, 16.346], [10.071, 3.863, 13.833]]}, "structure_after_r2SCAN": {"cell_angstrom": [10.5, 10.5, 29.0], "elements": "O O O O O Si Si O Si Si Si O Si Si O O O Si O Si Si O O Si Si Si O O O O O Si O O O O O O O O Si O O O Si O O O O O O O O Si O O O Si Si O Si Si Si O Si O Si O O O O O Hf O O O Hf O Hf O O O O O O O Hf O O O Hf Hf O O O O Hf O O O O O O Hf Hf O Hf O Hf O O Hf O O Hf Hf O O Hf O Hf O Hf O Hf O Hf O O Hf O Hf O O Hf O O O O O O O Hf Hf O O O O O O O Ta Y Y O Ta O O Y Y Y O O O Y O", "tags": "1010110000001111001011010011000100110011101000010101110010110100101101102112222212121122122122212121111111122221112221122112111222121212212112111111111111111111111111", "positions_angstrom": [[0.072, 8.289, 11.278], [6.463, 9.793, 5.138], [8.779, 6.328, 11.802], [7.145, 3.904, 5.519], [2.466, 4.276, 12.57], [9.38, 0.817, 8.902], [5.062, 9.721, 5.976], [4.737, 3.018, 6.062], [2.286, 0.317, 6.056], [1.471, 7.931, 7.325], [6.609, 5.971, 8.411], [3.157, 4.156, 7.792], [2.358, 5.705, 11.734], [7.998, 5.185, 10.984], [1.192, 8.073, 8.906], [4.883, 3.589, 14.502], [5.326, 6.929, 8.037], [5.747, 4.28, 6.254], [3.721, 6.421, 12.194], [3.699, 2.698, 7.252], [0.801, 9.081, 10.092], [4.821, 3.548, 10.616], [3.79, 0.089, 5.42], [10.338, 0.364, 14.921], [8.681, 3.822, 6.087], [6.807, 9.943, 8.406], [10.179, 10.154, 9.667], [6.938, 8.382, 12.422], [4.597, 8.189, 5.867], [6.177, 4.528, 7.805], [0.676, 4.201, 8.431], [4.01, 2.37, 9.976], [8.748, 3.639, 7.707], [8.982, 10.395, 5.199], [0.912, 6.196, 12.42], [6.869, 5.874, 10.007], [1.889, 9.407, 6.768], [8.011, 6.479, 7.691], [9.77, 2.198, 9.65], [7.752, 0.711, 8.872], [2.144, 4.207, 9.08], [4.516, 2.015, 8.471], [0.923, 8.154, 16.595], [9.978, 0.842, 7.415], [9.97, 1.032, 5.8], [5.452, 10.163, 7.515], [8.366, 7.775, 5.376], [2.421, 2.812, 9.865], [2.732, 6.909, 7.073], [2.232, 9.686, 10.556], [0.962, 0.732, 5.192], [4.718, 9.324, 11.812], [4.081, 1.042, 10.879], [2.833, 10.112, 14.494], [9.45, 2.54, 5.44], [2.49, 1.681, 6.929], [9.521, 7.858, 13.651], [7.912, 9.303, 5.717], [6.354, 9.535, 11.439], [6.461, 9.255, 9.834], [9.066, 6.73, 6.431], [10.043, 7.171, 12.287], [4.341, 6.862, 6.727], [4.889, 5.607, 5.822], [3.385, 10.261, 11.519], [9.337, 5.275, 5.749], [9.745, 3.663, 8.954], [7.14, 0.305, 12.094], [0.046, 7.358, 6.761], [2.258, 5.451, 10.134], [9.214, 4.644, 10.077], [7.828, 9.237, 7.351], [9.441, 9.549, 21.914], [8.977, 3.493, 17.44], [3.779, 8.267, 17.422], [0.054, 0.799, 21.635], [6.773, 7.799, 23.005], [5.621, 2.549, 23.444], [4.182, 2.547, 21.925], [2.813, 9.54, 23.387], [4.039, 5.838, 19.799], [0.369, 6.049, 23.45], [0.409, 4.142, 19.019], [5.622, 6.052, 23.444], [5.249, 4.109, 17.176], [9.423, 2.346, 19.795], [6.774, 4.3, 23.01], [2.812, 6.044, 23.398], [3.842, 9.612, 19.8], [0.055, 4.297, 21.638], [9.439, 2.549, 21.917], [2.327, 4.42, 19.158], [2.776, 0.797, 21.439], [5.302, 4.297, 21.629], [2.813, 2.54, 23.403], [1.047, 5.838, 15.19], [9.44, 6.049, 21.913], [6.74, 1.072, 17.461], [0.37, 2.546, 23.454], [9.02, 7.927, 17.723], [6.74, 9.316, 18.881], [4.42, 6.263, 15.497], [9.219, 0.693, 17.858], [2.639, 7.075, 16.162], [8.023, 2.013, 16.287], [2.239, 2.834, 17.897], [0.03, 9.305, 18.066], [5.303, 7.795, 21.619], [4.184, 6.045, 21.924], [2.779, 7.785, 21.439], [8.06, 2.553, 23.382], [5.557, 4.263, 19.125], [6.207, 5.811, 13.695], [2.375, 6.012, 17.939], [1.522, 7.794, 23.024], [1.52, 4.294, 23.03], [8.029, 4.299, 21.425], [9.174, 9.493, 19.789], [8.682, 4.281, 19.287], [8.029, 0.803, 21.425], [6.77, 0.8, 23.008], [6.958, 2.936, 19.372], [7.793, 0.634, 19.233], [8.061, 9.55, 23.375], [3.056, 0.942, 19.2], [1.198, 0.565, 18.517], [7.902, 7.643, 19.305], [2.777, 4.287, 21.446], [0.371, 9.547, 23.452], [4.186, 9.545, 21.916], [7.534, 6.07, 16.09], [1.522, 0.795, 23.026], [9.308, 6.141, 19.846], [0.057, 7.8, 21.63], [0.151, 2.308, 17.976], [5.622, 9.549, 23.438], [8.061, 6.053, 23.377], [3.966, 2.833, 19.768], [8.031, 7.797, 21.423], [1.971, 3.096, 15.083], [4.141, 0.869, 17.666], [5.3, 0.799, 21.623], [7.947, 9.635, 13.858], [3.085, 7.762, 19.242], [6.938, 5.723, 19.073], [1.408, 10.54, 15.142], [9.403, 9.64, 15.524], [7.337, 4.033, 11.899], [1.279, 8.378, 19.226], [7.511, 0.984, 14.65], [7.423, 3.53, 15.104], [6.137, 5.032, 15.45], [5.451, 9.78, 16.908], [8.269, 2.376, 13.082], [10.095, 1.736, 15.822], [1.154, 4.313, 14.031], [6.465, 8.937, 15.019], [2.69, 10.529, 12.931], [5.002, 4.398, 12.517], [5.083, 7.67, 13.68], [9.585, 7.156, 15.756], [3.102, 8.501, 14.616], [4.062, 0.392, 15.172], [9.724, 0.538, 13.425], [3.839, 2.47, 16.06], [10.044, 3.662, 13.503]]}, "run_times": ["melt and quench of 2 cells with the learned potential PET-MAD, 64 runs (166 atoms): 3,038 to 5,411 s each on 4 vCPUs (AMD EPYC).", "r²SCAN relaxation, 128 runs (166 atoms): 117 to 782 s each on 16 vCPUs (AMD EPYC, Intel Xeon).", "HSE06 single point, 4 runs (166 atoms): 373 to 841 s each on 16 vCPUs (AMD EPYC, Intel Xeon)."]}